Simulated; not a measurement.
{"formula": "InAl2CrSe6", "space_group": "C2/c", "property": "effective masses", "method": {"name": "r²SCAN without spin–orbit coupling or phonons, as the bare bands' conductivity masses, averaged over each edge's carriers at 300 K", "program": "The DFT code and BoltzTraP2 26.3.1"}, "notes": ["A carrier's mass is the harmonic mean over directions.", "The distance to the next band is the least at one k-point, among the states within 0.1 eV of the edge.", "Spin–orbit coupling on its heavy atoms can change the masses markedly.", "The moments are held in their order, which a real crystal may have lost at 300 K. Another order, even of nearly the same energy, can halve or double a heavy mass.", "The remaining notes are on the crystal's structure and ground state.", "r²SCAN can choose the wrong magnetic order, or give one to a crystal that really has none."], "caution": "Some of these results are doubtful; see the notes after them.", "structure": {"cell": {"a": 12.554, "b": 11.523, "c": 6.676, "beta": 101.78}, "sites": [["In", "4e", 0, 0.2321, 0.25], ["Al", "8f", 0.1906, 0.0931, 0.7986], ["Cr", "4e", 0, 0.5888, 0.25], ["Se", "8f", 0.1097, 0.4198, 0.1179], ["Se", "8f", 0.128, 0.2678, 0.6216], ["Se", "8f", 0.1322, 0.0771, 0.1114]], "relaxed_in": "r²SCAN", "starting_structure": "a calculated one from the Alexandria database"}, "values": {"electron_mass_mₑ": 7.0, "electron_masses_by_direction_mₑ": {"at 5° from the normal to the ab plane": 4.6, "at 5° from a": 8.0, "along b": 11}, "electron_density_of_states_mass_mₑ": 6.0, "effective_density_of_conduction_states_at_300_K_per_cm3": 3.7e+20, "distance_to_the_next_conduction_band_of_its_spin_eV": 0.0, "hole_mass_mₑ": 1.7, "hole_masses_by_direction_mₑ": {"at 5° from a": 0.81, "along b": 3.4, "at 5° from the normal to the ab plane": 4.7}, "hole_density_of_states_mass_mₑ": 4.1, "effective_density_of_valence_states_at_300_K_per_cm3": 2.1e+20, "distance_to_the_next_valence_band_of_its_spin_eV": 0.0}, "ground_state": {"method": "r²SCAN", "program": "dft", "energy_above_hull_meV_per_atom": 78, "magnetic_order": "antiferromagnetic"}, "notes_on_the_results": {"notes": ["The magnetic cell is twice as large as the crystal's primitive cell. That folds the bands, so the next band can be the same one, brought from another wavevector.", "A check of the slopes at some points suggests that the interpolation makes the electrons about 8% too heavy.", "The remaining notes are on the crystal's structure and ground state.", "Without a U, the gap in r²SCAN of a compound with moments on an open d shell can be several times too narrow."], "on_the_method": {"known_error": "We have no test on magnets or on bands as narrow as its electrons', whose masses depend strongly on the functional, and whose real carriers often hop as small polarons."}}, "run_times": {"this_property": ["r²SCAN single point with band energies, 9 runs (40 atoms, 48 k-points, spin-polarised): from 45 s (bands at 2 k-points) to 10 min (bands at 259 k-points) on 16 vCPUs, summing to 38 min.", "BoltzTraP2, band interpolation and Boltzmann transport (40 atoms, 22 bands, 678 irreducible k-points): 13 s on 4 vCPUs (Intel Xeon).", "Together these used 10 vCPU-hours."]}}